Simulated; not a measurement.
{"formula": "Au5SiSb", "space_group": "P4/mmm", "property": "Mössbauer parameters", "of": {"nucleus": "197Au"}, "method": {"name": "r²SCAN", "program": "dft", "known_error": "Those of linear gold(I) were 11 to 38% too small, and those of square-planar gold(III) up to 1.9 mm/s off, most of all where the measured one is near zero."}, "notes": ["Spin–orbit coupling is left out, which can move the gradients at and beside Au and Sb. In our tests it moved some heavy elements' by next to nothing, and Bi's in Bi₂Se₃ by over half."], "caution": "Some of these results are doubtful; see the notes after them.", "structure": {"cell": {"a": 4.328, "c": 7.029}, "sites": [["Au", "1a", 0, 0, 0], ["Au", "4i", 0, 0.5, 0.2985], ["Si", "1b", 0, 0, 0.5], ["Sb", "1c", 0.5, 0.5, 0]], "relaxed_in": "r²SCAN", "starting_structure": "a calculated one from the Alexandria database"}, "values": {"sites": {"Au1": {"isomer_shift_mm_per_s": null, "quadrupole_splitting_mm_per_s": -0.07}, "Au2": {"isomer_shift_mm_per_s": null, "quadrupole_splitting_mm_per_s": 0.51, "Vzz_1e21_V_per_m2": 4.81, "asymmetry": 0.23, "Vzz_axis": "at right angles to c"}}}, "ground_state": {"method": "r²SCAN", "program": "dft", "energy_above_hull_meV_per_atom": 83, "magnetic_order": "none"}, "notes_on_the_results": {"notes": ["The parameters are for atoms at rest. Velocities are for the γ ray of 77.3 keV. The splitting has the sign of eQVzz, for the ground level's tabulated quadrupole moment Q of +547 mb (Stone, IAEA, INDC(NDS)-0833, 2021). A site's number counts its element's sites in the structure's order.", "At Au1 the isomer shift comes out as −0.67 mm/s.", "At Au1, a coarser mesh of k-points changes the quadrupole splitting by 0.04 mm/s.", "So its gradient, in 10²¹ V/m², isn't given as a value: Vzz = −0.67 along c and η = 0.", "At Au2 the isomer shift comes out as +1.19 mm/s.", "By Löwdin's projections in the DFT code, Au1's d orbitals hold 9.74 electrons, and dxy + dx²−y² − (dxz + dyz)/2 − dz² is −0.01, with z along the axis of Vzz; Au2's d orbitals hold 9.68 electrons, and dxy + dx²−y² − (dxz + dyz)/2 − dz² is −0.11, with z along the axis of Vzz. These counts move charge from anions to cations, so they compare only between sites with like neighbours, and to about 0.03 electron. A positive imbalance makes Vzz more positive, but uneven p orbitals, which aren't counted, often outweigh it.", "The isomer shift is against a source in Pt, from the density at the nucleus by a straight line that is fitted to the measured shifts of 12 sites. It misses those by nearly a fifth of their range, so the shift isn't given as a value."]}, "run_times": {"this_property": ["r²SCAN single point with electric field gradients (7 atoms, 3,072 k-points): 83 s on 4 vCPUs (Intel Xeon).", "r²SCAN single point with electric field gradients on a coarser k-mesh as a check (7 atoms, 1,440 k-points): 49 s on 4 vCPUs (Intel Xeon).", "r²SCAN single point (7 atoms, 640 k-points): 18 s on 4 vCPUs (AMD EPYC).", "Together these used 10 vCPU-minutes."]}}